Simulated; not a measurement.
{"property": "capture of carriers at a defect's level", "host": "silicon", "formula": "Si", "space_group": "Fd-3m", "defect": "Pt on a site of Si next to an interstitial Si", "symbol": "Pt_Si–Si_i", "level": "(+1/0)", "series": ["Capture at the levels of Pt_Si–Si_i in silicon", "Capture at the (+1/0) level of Pt_Si in silicon, alone and with a neighbouring defect", "Capture at the (+1/0) level of Si_i in silicon, alone and with a neighbouring defect"], "method": "Every value is calculated by DFT, and not measured, in our plane-wave PAW DFT code. Each is under its method's name: the screened hybrid HSE06; DD-r²SCAN, which is r²SCAN with a share of 1/ε∞ = 0.089 of unscreened exact exchange; the middle-range hybrid HISS; or plain r²SCAN, whose gap is too narrow. The cell has 216 sites, on r²SCAN's lattice, with a shifted 2×2×2 k-mesh and smooth cutoffs centred on 330 eV (HSE06 and HISS) and 570 eV (DD-r²SCAN and r²SCAN). Each charge's start came from a search of many sites, shapes and spins in r²SCAN and HSE06, on an earlier build. HSE06 relaxed those starts. To find two states that a downhill path joins, one charge's structure is then given the other charge and relaxed. Each method relaxed both states at those spins, and followed each along the line through the minima, with closed shells kept unpolarised. Lower electronic states were searched for at both minima's structures, and not at the other points. The points take a looser SCF tolerance than the default, which moved a test's energy by under 0.2 meV. Where the carrier leaves its orbital on the defect, the difference of the two curves is extended as a straight line. Levels have Kumagai and Oba's correction (Phys. Rev. B 89, 195205), and count from that method's own band edges. Cross-sections follow Alkauskas, Yan and Van de Walle (Phys. Rev. B 90, 075202), on each method's anharmonic curves. All take HSE06's electron–phonon coupling with the bands within 26 meV of the edge, uncorrected for the cell's charge, and a point charge's Sommerfeld factor at HSE06's harmonic mean mass. That analysis is by our own code. There is no spin–orbit coupling, dispersion term, vibrational entropy or narrowing of the gap by vibrations.", "lab_check": {"result": "This kind missed most of the marks that were set before it was compared with measurements. Only its levels passed. The figures are HSE06's, mostly for Si, Ge and GaN, and no gate oxide or silicon nitride was checked.", "levels": "Passed in HSE06 and DD-r²SCAN, and missed in the other two. 55 of 57 were found, and missed by 0.13 eV on average (10% of the gap), and by up to 0.67. DD-r²SCAN's missed by 0.13, HISS's by 0.18 and r²SCAN's by 0.28. Differences within a host missed by 0.14 eV, which is 90% of their mean size, though those over 0.2 eV had the right sign in 93% of pairs. The only three in oxides (Ga₂O₃ and ZnO) were all about 0.4 eV too shallow (34 to 71% of their depth). HSE06's gaps of GaN and AlN are 8% too narrow, and the other hybrids' 5 to 16% too wide. Oxides' gaps may be further off.", "relaxation_energies": "Missed. 20 were too large by 0.17 eV on average (53% of the measured mean), as an offset and not a factor, and the other hybrids' were larger still. In GaN about 0.07 eV of that comes from how the measured ones are defined. Changes within a host were good to 28%, and those over 0.1 eV had the right sign in 96% of pairs. Ten phonon energies were 37% too low, largely as they leave out the ions beyond the cell.", "light": "Missed. All 16 energies were too low, by 0.45 eV on average (17%; DD-r²SCAN's missed by 12% and HISS's by 11%) and by up to 1.3 in ZnO, though changes over 0.2 eV within a host all had the right sign. Ten widths in GaN were within 11% on average, but their order was unreliable.", "cross_sections": "Missed badly. 30 of 44 got a value. The 16 that release under three times their relaxation energy were off by a median factor of 10, and by up to 10⁵. The other 14 were off by a median factor of about 6,000, and by up to 10¹⁰ or more, nearly all too low, as were all 7 at attractive centres.", "barriers": "Missed. The cross-sections' own had a value for only 11, which missed by 0.02 eV on average, or as much as their size. Of the 16 classical barriers on the curves, 8 were under 0.1 eV, and the rest were 0.12 to 2.3 eV. So a high barrier or a small cross-section here doesn't show that the real capture is slow."}, "known_error": "A random sample, of 69 levels of 25 defects, was repeated in HSE06 in a cell about twice as large, at one k-point. In gaps over 2 eV the levels moved by 0.3% of the gap on average, the relaxation energies by 1.5% of their mean and the barriers by 5% of theirs. In narrower gaps those were 1.3%, 7% and 27%, the last mostly in a few cases. Cross-sections typically moved under twofold, but at worst by over 10⁵ (in Ge). By the later, fuller set of those repeats, about one in nine distances between the minima, and one in seven Huang–Rhys factors, moved by 10% or more. Searching 26 crossings in all coordinates changed their barriers by about 20% of their mean, and lowered 5 by over 0.1 eV. In a small cell, VASP's HSE06 repeated 172 sums of the two relaxation energies to 0.3% of their mean in the wider gaps, and to 0.5% in the narrower. In one more it ended in another electronic state, and was 55% higher. A barrier that rests on an extended curve is rough. Searching 61 defects again, with three times the random moves, found a lower state at 7 of their 183 stable charges (4%).", "definitions": "Q is the mass-weighted distance along the straight line from the higher charge's minimum (x = 0) to the lower's (x = 1). A charge's relaxation energy is its energy at the other's structure above its own minimum. Its phonon energy is from the cell's curvature along Q about that minimum, and its Huang–Rhys factor counts the phonons in its relaxation. A barrier on the curves is the least classical energy at which the two states meet, with the carrier at its band's edge. Tunnelling or a crossing off the line can make a real activation energy far lower, and a repulsive centre's field adds to it. Marcus's is (released − λ)²/4λ, for the mean relaxation energy λ, where the two are within twofold. A capture is inverted if it releases more than the final charge's relaxation energy. Light's energies are vertical ones, between the level and that band's edge. They're given where they lie in the gap and both charges keep the carrier on the defect, and don't show that it glows. A width is at half height, for a Gaussian. It takes one vibration along the line for all those in the cell, and so is narrower than they would give wherever soft and stiff ones both take part. A cross-section is for direct capture by many phonons alone, into one final structure, and is the coefficient over √(3kT/m), with the density-of-states mass. It leaves out capture through excited or hydrogen-like states, other vibrations, Auger capture and light, so a real one can be far larger. The carrier is taken to be in its band, though many oxides trap holes by themselves. A host's atom between the sites, with an empty site beside it, has sometimes just swung aside by about 1 Å, with its bonds whole. A small v is a vacancy.", "notes_with_values_in_HSE06_unless_they_name_another_method": ["Some of these results are doubtful; see the notes after them."], "band_gap_eV": {"HSE06": 1.14, "DD-r²SCAN": 1.15, "HISS": 1.42, "r²SCAN": 0.77}, "level_above_valence_band_eV": {"HSE06": 0.03, "DD-r²SCAN": 0.04, "HISS": 0.16, "r²SCAN": -0.07}, "distance_between_the_minima_u½Å": {"HSE06": 1.2, "DD-r²SCAN": 1.09, "HISS": 2.13, "r²SCAN": 0.63}, "longest_move_of_an_atom_Å": {"HSE06": 0.09, "DD-r²SCAN": 0.08, "HISS": 0.15, "r²SCAN": 0.04}, "states": [{"charge": 1, "net_spin_μB": 1, "structure_in_HSE06": "One Pt lies between the sites, with 6 Si at 2.38 to 2.42 Å.", "relaxation_is_a_rough_one_from_an_extended_curve_in": "HSE06 and DD-r²SCAN", "relaxation_energy_eV": {"HSE06": 0.1, "DD-r²SCAN": 0.06, "HISS": 0.14, "r²SCAN": 0.02}, "phonon_energy_meV": {"HSE06": 25, "DD-r²SCAN": 24, "HISS": 18, "r²SCAN": 19}, "Huang_Rhys_factor": {"HSE06": 3.9, "DD-r²SCAN": 2.7, "HISS": 7.8, "r²SCAN": 0.79}}, {"charge": 0, "net_spin_μB": 0, "structure_in_HSE06": "One Pt lies between the sites, with 6 Si at 2.40 Å.", "relaxation_energy_eV": {"HSE06": 0.11, "DD-r²SCAN": 0.09, "HISS": 0.17, "r²SCAN": 0.03}, "phonon_energy_meV": {"HSE06": 24, "DD-r²SCAN": 25, "HISS": 18, "r²SCAN": 26}, "Huang_Rhys_factor": {"HSE06": 4.5, "DD-r²SCAN": 3.7, "HISS": 9.5, "r²SCAN": 1.2}}], "electron_capture": {"reaction": "Pt_Si–Si_i(+1) + e⁻ → Pt_Si–Si_i(0)", "centre": "attractive", "energy_released_eV": {"HSE06": 1.11, "DD-r²SCAN": 1.11, "HISS": 1.26, "r²SCAN": 0.85}, "barrier_rests_on_an_extended_curve_in": "r²SCAN", "barrier_on_the_curves_eV": {"HSE06": "over 2.5", "DD-r²SCAN": "over 2.5", "HISS": "over 2.5", "r²SCAN": "over 2.5"}, "Marcus's_barrier_eV": {"HSE06": 2.49, "DD-r²SCAN": "over 2.5", "HISS": 1.96}, "emitted_light_eV": {"HSE06": 1.0, "DD-r²SCAN": 1.02, "HISS": 1.09}, "its_width_at_0_K_eV": {"HSE06": 0.13, "DD-r²SCAN": 0.12, "HISS": 0.13}, "absorbed_light_that_frees_the_carrier_eV": {"HISS": 1.4}, "doubts_on_the_cross_section": "In HSE06 the capture releases over three times its relaxation energy, where one vibration gives far too little, and other routes usually take over. An attractive centre often captures much faster through its hydrogen-like states.", "direct_multiphonon_cross_section_at_300_K_cm²": {"HSE06": "under 1e-24", "DD-r²SCAN": "under 1e-24", "HISS": "under 1e-24", "r²SCAN": "under 1e-24"}, "in_HSE06": {"coupling_eV_per_u½Å": 0.0038, "coupling_taken_at": "Pt_Si–Si_i(+1)", "Sommerfeld_factor_at_300_K": 7.4}}, "hole_capture": {"reaction": "Pt_Si–Si_i(0) + h⁺ → Pt_Si–Si_i(+1)", "centre": "neutral", "energy_released_eV": {"HSE06": 0.03, "DD-r²SCAN": 0.04, "HISS": 0.16, "r²SCAN": -0.07}, "barrier_rests_on_an_extended_curve_in": "HSE06, DD-r²SCAN, HISS and r²SCAN", "barrier_on_the_curves_eV": {"HSE06": 0.01, "DD-r²SCAN": 0.0, "HISS": 0.0, "r²SCAN": 0.08}, "Marcus's_barrier_eV": {"HSE06": 0.01, "DD-r²SCAN": 0.01, "HISS": 0.0}, "absorbed_light_that_frees_the_carrier_eV": {"HSE06": 0.14, "DD-r²SCAN": 0.13, "HISS": 0.33}, "doubts_on_the_cross_section": "A value over 7.5e-14 cm² passes what s-wave scattering allows at 300 K, so it only shows that the capture is very fast.", "direct_multiphonon_cross_section_at_300_K_cm²": {"HSE06": 2.1e-14, "DD-r²SCAN": 4e-14, "HISS": 2.5e-13, "r²SCAN": 4.9e-16}, "its_range_among_the_hybrids_in_decades": 1.1, "in_HSE06": {"coupling_eV_per_u½Å": 0.055, "coupling_taken_at": "Pt_Si–Si_i(+1)", "Sommerfeld_factor_at_300_K": 1.0, "coefficient_at_300_K_cm³_per_s": 3.2e-07, "cross_section_cm²": {"150 K": 3.1e-14, "450 K": 1.6e-14}, "its_activation_energy_near_300_K_eV": -0.02}}, "agreement_between_methods": {"the_level_lies": {"in the gap's lower half": "HSE06, DD-r²SCAN and HISS", "outside the gap": "r²SCAN"}, "the_lower_barrier_on_the_curves_is": {"the hole's": "HSE06, DD-r²SCAN, HISS and r²SCAN"}, "the_electron's_capture_is": {"inverted": "HSE06, DD-r²SCAN, HISS and r²SCAN"}, "the_hole's_capture_is": {"not inverted": "HSE06, DD-r²SCAN and r²SCAN", "inverted": "HISS"}, "range_of_λ_among_the_hybrids_as_percent_of_its_mean": 69}, "atoms_in_HSE06": {"orbital_that_takes_the_carrier": "By Löwdin's projections at x = 0.5 and one k-point, which can make like atoms differ, it has 11% on Si1 (mostly p), 11% on Si2 (mostly p), 9% on Pt1 (mostly d), 6% on Si3 (mostly p) and 6% on Si5 (mostly p), and 18% on the half of the atoms that is furthest from the defect.", "bonds_and_near_distances_that_change_most_Å_from_+1_to_0": ["Si4–Si5 2.417 → 2.510", "Si3–Si6 2.417 → 2.510", "Si1–Si3 2.597 → 2.510", "Si4–Si1 2.589 → 2.510", "Si2–Si5 2.588 → 2.510", "Si2–Si6 2.581 → 2.510"], "columns": "atom | place at x = 0, in Å from the defect's middle | move to x = 1, in Å | moments at x = 0 and 1, in μB", "nearest_atoms": ["Pt1 | 0.00 0.00 0.00 | -0.01 -0.01 0.00 | 0.11 0.00", "Si1 | 0.69 0.68 -2.17 | 0.03 0.04 0.00 | 0.12 0.00", "Si2 | -0.69 -0.69 2.18 | -0.03 -0.04 0.00 | 0.12 0.00", "Si3 | -0.77 2.20 -0.65 | 0.05 -0.03 -0.07 | 0.04 0.00", "Si4 | 2.20 -0.77 -0.66 | -0.03 0.05 -0.06 | 0.03 0.00", "Si5 | 0.76 -2.20 0.67 | -0.04 0.02 0.06 | 0.03 0.00", "Si6 | -2.20 0.76 0.67 | 0.03 -0.04 0.06 | 0.03 0.00"]}, "curves_in_HSE06": {"columns": "x | Q in u½Å | the cell's energy in eV above its own minimum, of Pt_Si–Si_i(+1) | of Pt_Si–Si_i(0). Brackets mark a point that the curve leaves out, as one charge's electrons are changing their state there or before it, and a dash one that wasn't obtained.", "points": ["-4.15 | -4.99 | 2.612 | 3.602", "-3.14 | -3.78 | 1.418 | 2.224", "-2.16 | -2.60 | 0.627 | 1.229", "-1.19 | -1.43 | 0.174 | 0.555", "0.00 | 0.00 | 0.000 | 0.108", "0.25 | 0.30 | 0.006 | 0.060", "0.50 | 0.60 | 0.024 | 0.026", "0.75 | 0.90 | (0.050) | 0.006", "1.00 | 1.20 | (0.075) | 0.000", "2.16 | 2.60 | (0.172) | 0.133", "3.47 | 4.17 | (0.650) | 0.615", "4.66 | 5.61 | – | 1.457", "5.71 | 6.87 | – | 2.658"]}, "host_crystal": {"primitive_cell_Å": ["0.0000 2.7221 -2.7221", "-2.7221 -2.7221 0.0000", "0.0000 2.7221 2.7221"], "supercell_matrix": [[-3, -6, -3], [-3, 0, 3], [-3, 0, -3]], "nearest_image_Å": 16.3, "means_over_directions_in_HSE06": {"optical_permittivity": 11.22, "static_permittivity": 11.2}, "masses_of_one_band_and_valley_in_HSE06": {"electron": {"density_of_states": 0.32, "harmonic_mean": 0.26}, "hole": {"density_of_states": 0.57, "harmonic_mean": 0.22}}}, "notes_on_the_results": {"notes_with_values_in_HSE06_unless_they_name_another_method": ["In Pt_Si–Si_i(+1), Pt has left its site.", "In Pt_Si–Si_i(0), Pt has left its site.", "In r²SCAN the level lies outside the gap, so one of the two charges would give up its carrier to a band.", "In r²SCAN the carrier's orbital reaches across much of the cell, so its values may depend on the cell's size."]}, "run_times": ["HSE06 relaxation and search for lower electronic states in our DFT code, 3 runs (217 atoms): 34 to 47 s each on one H100.", "HSE06 in our DFT code: both charges' relaxations, the points of both curves, and the searches for lower electronic states (217 atoms): 308 s on one H100.", "HSE06 relaxation of the perfect supercell, and band edges in the primitive cell, in our DFT code (216 atoms): 14 s on one H100.", "HSE06 electron–phonon couplings with the band edges in our DFT code (217 atoms): 243 s on one H100.", "DD-r²SCAN in our DFT code: both charges' relaxations, the points of both curves, and the searches for lower electronic states (217 atoms): 1,020 s on one H100.", "DD-r²SCAN relaxation of the perfect supercell, and band edges in the primitive cell, in our DFT code (216 atoms): 26 s on one H200.", "HISS in our DFT code: both charges' relaxations, the points of both curves, and the searches for lower electronic states (217 atoms): 424 s on one H100.", "HISS relaxation of the perfect supercell, and band edges in the primitive cell, in our DFT code (216 atoms): 37 s on one H200.", "r²SCAN in our DFT code: both charges' relaxations, the points of both curves, and the searches for lower electronic states (217 atoms): 13,661 s on 32 vCPUs (Intel Xeon).", "r²SCAN relaxation of the perfect supercell, and band edges in the primitive cell, in our DFT code (216 atoms): 57 s on 32 vCPUs (AMD EPYC)."]}